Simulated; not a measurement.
{"formula": "Ta2Mo13", "space_group": "P-1", "property": "relaxed structure and formation energy", "method": {"name": "r²SCAN", "program": "dft", "known_error": "On alloys and other crystals with few anions or none in our tests, it missed measured formation enthalpies by 0.05 eV per atom and volumes by 1.5% on average. Its competing phases and elements may have used any of our builds. Put on one zero, their energies agreed within 0.13 meV per atom in nine of ten, but about one magnetic run in fifty ended in another state."}, "notes": ["A learned potential took the relaxation's first steps, and DFT finished it. No distortion of lower symmetry was looked for, except any that an order of spins or orbitals brings, so the crystal may be unstable against one.", "The values with spin–orbit coupling rest on a further run, with no atom moved. All the others leave it out.", "The hull is built from a list of measured and predicted phases of these elements, in the same method. Most of those were relaxed by a learned potential and then loosely by DFT, which in a few left the potential's cell as it was.", "In our tests the cohesive energies of 22 transition metals missed by 0.4 eV per atom on average, and a compound carries its elements' errors in proportion.", "The states at the Fermi level are averaged over about 0.1 eV.", "A label such as Mo1 counts that element's sites, in the structure's order.", "The formation energy is relative to bcc Ta and bcc Mo.", "Our list of phases has no other structure of this formula, so none was compared."], "structure": {"cell": {"a": 5.255, "b": 7.092, "c": 7.081, "alpha": 66.4, "beta": 82.24, "gamma": 82.27}, "sites": [["Ta", "2i", 0.1328, 0.4666, 0.8009], ["Mo", "1a", 0, 0, 0], ["Mo", "2i", 0.0653, 0.7367, 0.3995], ["Mo", "2i", 0.2037, 0.1956, 0.2024], ["Mo", "2i", 0.2658, 0.9326, 0.5995], ["Mo", "2i", 0.3364, 0.6691, 0.0004], ["Mo", "2i", 0.3969, 0.3986, 0.4023], ["Mo", "2i", 0.4693, 0.1314, 0.7999]], "relaxed_in": "r²SCAN", "before_relaxation": {"source": "a guess, made by putting other elements into another crystal's structure, and relaxing or resizing it with learned potentials", "space_group": "P-1", "cell": {"a": 5.269, "b": 7.103, "c": 7.104, "alpha": 66.43, "beta": 82.22, "gamma": 82.23}, "sites": [["Ta", "2i", 0.1323, 0.4666, 0.8016], ["Mo", "1a", 0, 0, 0], ["Mo", "2i", 0.0661, 0.7363, 0.3996], ["Mo", "2i", 0.2049, 0.1947, 0.2026], ["Mo", "2i", 0.266, 0.9319, 0.5989], ["Mo", "2i", 0.3391, 0.6691, 0], ["Mo", "2i", 0.395, 0.3988, 0.4032], ["Mo", "2i", 0.4698, 0.1312, 0.8004]]}}, "values": {"formation_energy_eV_per_atom": -0.073, "energy_above_hull_meV_per_atom": 4, "cohesive_energy_eV_per_atom": 6.01, "band_gap_eV": 0.0, "states_at_fermi_level_per_eV_per_atom": 0.46, "unenhanced_sommerfeld_coefficient_mJ_per_K2_per_mol_of_atoms": 1.08, "density_g_per_cm3": 11.2, "volume_Å3_per_atom": 15.91, "magnetic_order": "none", "formation_energy_with_spin_orbit_eV_per_atom": -0.074, "band_gap_with_spin_orbit_eV": 0.0, "states_at_fermi_level_with_spin_orbit_per_eV_per_atom": 0.46, "dimensions_of_bonding": 3, "is_polar": false, "nearest_neighbours_Å": {"Mo–Mo": 2.7, "Ta–Mo": 2.76}, "neighbours": {"Ta": "13 Mo (8 at 2.76 to 2.77 and 5 at 3.15 to 3.17 Å) and 1 Ta at 3.15 Å", "Mo1": "12 Mo (8 at 2.73 to 2.75 and 4 at 3.16 to 3.17 Å) and 2 Ta at 3.17 Å", "Mo2 and Mo3": "12 Mo (6 at 2.70 to 2.76 and 6 at 3.13 to 3.21 Å) and 2 Ta at 2.76 to 2.77 Å", "Mo4": "13 Mo (8 at 2.72 to 2.75 and 5 at 3.15 to 3.17 Å) and 1 Ta at 3.17 Å", "Mo5": "11 Mo (6 at 2.72 to 2.76 and 5 at 3.14 to 3.21 Å) and 3 Ta (1 at 2.76, 1 at 2.77 and 1 at 3.15 Å)", "Mo6": "11 Mo (7 at 2.72 to 2.76 and 4 at 3.16 to 3.19 Å) and 3 Ta (1 at 2.77 and 2 at 3.16 Å)", "Mo7": "13 Mo (7 at 2.70 to 2.75 and 6 at 3.14 to 3.19 Å) and 1 Ta at 2.77 Å"}, "lowest_mixture_of_other_formulas": [{"formula": "Ta3Mo17", "space_group": "C2/m", "share_of_atoms": 0.809, "formation_energy_eV_per_atom": -0.086, "structure_is_from": "our own calculations"}, {"formula": "TaMo15", "space_group": "Pm-3m", "share_of_atoms": 0.191, "formation_energy_eV_per_atom": -0.037, "structure_is_by_analogy": true}], "energy_above_that_mixture_meV_per_atom": 4}, "notes_on_the_results": {"notes": ["The relaxed crystal is itself among the listed phases, one built by analogy with a form of V₂Mo₁₃.", "No lower state came from starting with parallel spins."]}, "run_times": {"relaxation_and_ground_state": ["The learned potential PET-MAD, first guess at the structure, which DFT may not use (15 atoms): 9 s on 4 vCPUs (Intel Xeon).", "r²SCAN single point, 5 runs (15 atoms): from 11 s (150 k-points, light settings) to 64 s (392 k-points) on 16 vCPUs (Intel Xeon), summing to 2.2 min.", "r²SCAN relaxation, 2 runs (15 atoms): 24 s (175 k-points, 5 steps) and 1.9 min (392 k-points, 6 steps) on 16 vCPUs (Intel Xeon).", "r²SCAN single point with band energies (15 atoms, 200 k-points, bands at 517 k-points): 64 s on 16 vCPUs (Intel Xeon).", "r²SCAN single point with density of states (15 atoms, 84 k-points, 672-point k-mesh for the density of states): 23 s on 16 vCPUs (Intel Xeon).", "r²SCAN+SOC single point with density of states (15 atoms, 84 k-points, 672-point k-mesh for the density of states): 2.6 min on 16 vCPUs (Intel Xeon).", "Together these used 2.3 vCPU-hours."]}}